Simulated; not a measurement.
{"title": "SiH₂Cl₂(g) → SiH₂Cl* + Cl*, at two neighbouring atoms of a step's edge (bare Si and bare Si) on otherwise H-covered 4H-SiC(000-1) with bilayer steps", "sort": "dissociative adsorption", "process": "epitaxy on 4H-SiC from the vapour, or its doping, pretreatment or contamination", "equation": "SiH₂Cl₂(g) → SiH₂Cl* + Cl*", "surface": "H-covered 4H-SiC(000-1) with bilayer steps: the face that ends in C, with a strip of the top bilayer, four zigzag chains wide, that runs along ⟨11-20⟩ and repeats every eight. The slab is two atomic layers thinner between the strips. The site is at the edge that ends in atoms with one dangling bond each. At the other edge, a top atom of Si is bonded to the lower terrace, and one of C bears two H. The terraces are far narrower than an off-axis wafer's, and only one of the polytype's two sorts of bilayer is on top. Each dangling bond bears H, except at the reacting site. The site is two neighbouring atoms of a step's edge (Si and Si), which are bare. What it costs to uncover a site isn't counted. In the equation, * marks a group on the surface.", "molecules": ["dichlorosilane"], "series": [{"series": "dissociative adsorption, as the face changes (reaction: SiH₂Cl₂(g) → SiH₂Cl* + Cl*; crystal: 4H-SiC; cover of the other sites: H)", "what_changes": "the face", "here": "(000-1) with bilayer steps, at two neighbouring atoms of a step's edge (bare Si and bare Si)"}, {"series": "dissociative adsorption, as the reaction changes (crystal: 4H-SiC; face: (000-1) with bilayer steps; cover of the other sites: H; at two neighbouring atoms of a step's edge (bare Si and bare Si))", "what_changes": "the reaction", "here": "SiH₂Cl₂(g) → SiH₂Cl* + Cl*"}, {"series": "dissociative adsorption, as the site changes (reaction: SiH₂Cl₂(g) → SiH₂Cl* + Cl*; crystal: 4H-SiC; face: (000-1) with bilayer steps; cover of the other sites: H)", "what_changes": "the site", "here": "at two neighbouring atoms of a step's edge (bare Si and bare Si)"}], "method": {"slab": "The slab has 6 atomic layers, and was built at the bulk's r²SCAN+rVV10 lattice constants. Its lowest two layers are held, as is the underside's ending of H. The top's reconstruction and cover were chosen, and weren't tested against others. For this record DFT relaxed all but the 96 held atoms of the slab's 230 (Si₈₀C₈₀H₇₀), in a periodic cell of 12.30 by 21.30 Å at 90° (2.62 nm²) that is 25 Å high.", "dft": "Plane-wave PAW DFT in our DFT code, with a cutoff of 510 eV (around which the plane waves fade out), the single k-point (0.25, 0.25), Gaussian smearing of 0.02 eV and a dipole correction. Each gas is one molecule in a box, at the same cutoff. Structures were converged on r²SCAN+rVV10's own forces, to 0.03 eV/Å unless a doubt says otherwise, by our optimiser, in which a learned potential only chooses the next point. Each energy is then a single point with a search for lower electronic states, magnetic ones included. The values in HSE06-D3(BJ), rev-vdW-DF2, RPBE and ωB97M-V are such single points on r²SCAN+rVV10's structures, and not those methods' own minima or saddles. RPBE has no dispersion term, so can put a state that dispersion binds, as it does a large adsorbed molecule, far too high.", "search": "Paths were searched with the potential PET-MAD (PET-MAD-S 1.6, learned from r²SCAN without spin), with D3(BJ) added. From 2 choices of reacting atoms it relaxed 240 poses with the bonds half made, tried to climb from 7 of them to saddles, and drove the bonds from 30 other starts, and found 30 paths, repeats included. One of the lowest paths was then tried in DFT. A path, or another reaction altogether, may exist.", "zero_point_terms": "They are harmonic, from the vibrations of 15 atoms at and around the reacting bonds, with all the others held. Each is for r²SCAN+rVV10's own states, and needn't suit a method whose value is between others.", "warnings": "The optimiser's points go through the program's interface for dynamics, which can warn of a trajectory's energy whenever the search jumps to an unrelated structure. A real change of electronic state at a given structure shows against its single point, and is then listed as a doubt."}, "known_errors": ["This sort of step missed our check against measurements. Against 3 measured activation energies of hydrides' and HCl's sticking on Si(001) and Ge(001), with zero-point terms added and the lowest of our mechanisms for each, r²SCAN+rVV10 was off by 0.33 eV on average (98% of their mean size), and too low in each. On the same structures the error was 0.26 eV (77%) in HSE06-D3(BJ), 0.21 eV (62%) in rev-vdW-DF2, 0.19 eV (57%) in RPBE. An apparent activation energy of sticking is only a rough measure of the saddle's energy from the gas.", "In 94 random steps of this kind, a second search with two to four times the tries found a path more than 0.1 eV lower, or one with no barrier, in 6, where barriers averaged 1.0 eV. Six slower ones hadn't ended, and neither search can find a mechanism that wasn't among its routes.", "On our structures, mostly of non-metals, VASP's single points repeated 133 of r²SCAN+rVV10's barriers to 0.008 eV on average (1% of their mean size), and 159 reaction energies to 0.012 eV (1%). A finer k-mesh moved such values by under 0.01 eV on average (under 1%), and by 0.17 eV at most.", "Energies are electronic ones, extrapolated to no smearing, with no zero-point, thermal or entropy terms and no spin–orbit coupling. They hold for this slab and coverage, and the slab's size wasn't varied for this case."], "doubts": ["Some of these results are doubtful; see the notes after them."], "reacting_bonds": {"where_the_product's_search_began": "SiH₂Cl goes to a surface Si atom and Cl to the other", "bonds_to_form": ["Si231–Si19", "Cl232–Si18"], "bonds_to_break": ["Si231–Cl232"]}, "outcome": "No path for this step was found, so the barrier is unknown. One search ended thus: “The path has a hump, at which no saddle was found.” The product is the lowest that a separate search with the potential found, relaxed by DFT.", "values": [{"quantity": "barrier", "definition": "No path was found.", "eV": null}, {"quantity": "reaction energy", "definition": "The energy of the surface after the step less that of the reactants apart. It's negative where the step releases energy.", "eV": {"r²SCAN+rVV10": -3.14, "HSE06-D3(BJ)": -3.59, "rev-vdW-DF2": -3.15, "RPBE": -2.11, "ωB97M-V": -3.67}, "agreement": "The slab's 4 methods with dispersion agree on the sign, and span 0.53 eV, or 17% of r²SCAN+rVV10's value. RPBE, without dispersion, has the same sign as r²SCAN+rVV10.", "zero_point_term_to_add_eV": {"r²SCAN+rVV10": 0.05}}], "notes": ["RPBE's values are less sure, since the program warned of the surface before the step (changed order)."], "states": {"about": "All of these are r²SCAN+rVV10's, unless a key names another method. An atom's number is its place in the cell, and a bonded neighbour is any atom within about 1.3 times the sum of the covalent radii, which at a saddle can be a mere contact. Energies count from the surface before the step, with any arriving gas far away. Stiff vibrations are the harmonic ones above 1300 cm⁻¹, of the atoms around the reacting bonds alone. Atoms' moments are Hirshfeld's. A slab's gap and edges are those of the whole thin slab at its k-points, surface states and underside included, so they aren't the material's own. Those points omit Γ, so they can overstate even the slab's gap, and serve only to compare states. Where a molecule has no bound empty level, its LUMO is a state of its box. The dipole is the whole cell's, and is positive where its positive end is on top.", "in_order": [{"state": "the surface before the step", "is": "a minimum", "stiff_vibrations_per_cm": [3013, 3014, 3021], "bonded_neighbours_Å": {"Si18": "C1 1.87, C2 1.87, C46 1.88", "Si19": "C3 1.87, C2 1.87, C47 1.88"}, "bader_charges_e": {"Si18": 2.15, "Si19": 2.15}, "moments_muB": {"cell": 2.0, "Si19": 0.6, "Si18": 0.6, "C2": 0.11}, "gap_eV": {"r²SCAN+rVV10": 1.71, "HSE06-D3(BJ)": 2.13}, "band_edges_from_the_vacuum_eV": {"r²SCAN+rVV10": {"highest_filled": -3.64, "lowest_empty": -1.94}, "HSE06-D3(BJ)": {"highest_filled": -3.94, "lowest_empty": -1.81}}, "dipole_e_Å": 2.48}, {"state": "the arriving gas", "is": "a molecule of SiH₂Cl₂", "lengths_Å": {"Si231–Cl232": 2.04}, "stiff_vibrations_per_cm": [2268, 2280], "bonded_neighbours_Å": {"Si231": "H234 1.47, H235 1.47, Cl232 2.04, Cl233 2.04", "Cl232": "Si231 2.04"}, "bader_charges_e": {"Si231": 2.91, "Cl232": -0.78}, "homo_lumo_gap_eV": {"r²SCAN+rVV10": 7.38, "HSE06-D3(BJ)": 8.03}}, {"state": "the surface after the step", "is": "a minimum", "energy_eV": -3.14, "lengths_Å": {"Si231–Si19": 2.4, "Cl232–Si18": 2.11, "Si231–Cl232": 3.34}, "stiff_vibrations_per_cm": [2211, 2219, 3005, 3014, 3017], "bonded_neighbours_Å": {"Si18": "C1 1.85, C2 1.85, C46 1.88, Cl232 2.11", "Si19": "C3 1.88, C2 1.88, C47 1.89, Si231 2.40", "Si231": "H234 1.48, H235 1.48, Cl233 2.09, Si19 2.40", "Cl232": "Si18 2.11"}, "bader_charges_e": {"Si18": 2.92, "Si19": 2.37, "Si231": 1.9, "Cl232": -0.8, "sum over the atoms from the gas": -1.06}, "gap_eV": {"r²SCAN+rVV10": 3.28, "HSE06-D3(BJ)": 3.88}, "band_edges_from_the_vacuum_eV": {"r²SCAN+rVV10": {"highest_filled": -4.86, "lowest_empty": -1.58}, "HSE06-D3(BJ)": {"highest_filled": -5.27, "lowest_empty": -1.39}}, "dipole_e_Å": 2.03}]}, "structures": {"about": "Positions in Å of the reacting groups and the atoms that hold them, with the vacuum along +z. The slab is periodic in its plane, so two bonded atoms may be printed a cell apart. The minima and saddles are r²SCAN+rVV10's.", "the surface before the step": "C1 1.53 9.73 13.13; C2 4.61 9.72 13.13; C3 7.70 9.73 13.13; Si18 3.07 8.87 12.50; Si19 6.16 8.86 12.50; C46 3.07 8.88 10.62; C47 6.15 8.88 10.62", "the surface after the step": "C1 1.53 9.76 13.12; C2 4.61 9.74 13.13; C3 7.70 9.74 13.13; Si18 3.06 8.92 12.54; Si19 6.16 8.85 12.54; C46 3.07 8.86 10.66; C47 6.15 8.86 10.65; Si231 6.32 6.83 13.83; Cl232 3.00 7.07 13.55; Cl233 5.87 7.49 15.76; H234 5.50 5.63 13.55; H235 7.71 6.34 13.95"}, "notes_on_the_results": {"doubts": ["The single point of the surface before the step has a force of 0.11 eV/Å, where the run that made its structure had 0.02.", "The program warned of the electronic state or energy of the surface before the step (changed order)."]}, "run_times": ["relaxations with the learned potential PET-MAD and D3(BJ) (230 atoms): 50 s on 8 vCPUs (Intel Xeon).", "r²SCAN+rVV10 relaxation in our DFT code, with the learned potential PET-MAD choosing the steps, 6 runs (230 to 235 atoms): 115 to 458 s each on 16 vCPUs (AMD EPYC).", "r²SCAN+rVV10 single point in our DFT code, with a search for lower electronic states, 6 runs (230 to 235 atoms): 263 to 476 s each on 16 vCPUs (AMD EPYC).", "search for the step's paths with the learned potential PET-MAD and D3(BJ), 2 runs (235 atoms): 1,099 to 3,329 s each on 16 vCPUs (AMD EPYC).", "r²SCAN+rVV10 relaxation of a molecule in our DFT code, with the learned potential PET-MAD choosing the steps (5 atoms): 17 s on 8 vCPUs (AMD EPYC).", "r²SCAN+rVV10 single point of a molecule in our DFT code, with a search for lower electronic states (5 atoms): 21 s on 8 vCPUs (AMD EPYC).", "r²SCAN+rVV10 search for saddles and their ends in our DFT code, with the learned potential PET-MAD choosing the steps, 2 runs (235 atoms): 8,095 to 11,955 s each on 16 vCPUs (AMD EPYC).", "search for the lowest product with the learned potential PET-MAD and D3(BJ) (235 atoms): 501 s on 16 vCPUs (AMD EPYC).", "rev-vdW-DF2 single point of a molecule in our DFT code, with a search for lower electronic states (5 atoms): 11 s on 8 vCPUs (AMD EPYC).", "RPBE single point of a molecule in our DFT code, with a search for lower electronic states (5 atoms): 7 s on 8 vCPUs (AMD EPYC).", "HSE06-D3(BJ) single point of a molecule in our DFT code, with a search for lower electronic states (5 atoms): 16 s on 8 vCPUs (AMD EPYC).", "ωB97M-V single point of a molecule in our DFT code, with a search for lower electronic states (5 atoms): 42 s on 8 vCPUs (AMD EPYC).", "rev-vdW-DF2 single point in our DFT code, with a search for lower electronic states, 2 runs (230 to 235 atoms): 114 to 320 s each on 16 vCPUs (AMD EPYC).", "RPBE single point in our DFT code, with a search for lower electronic states, 2 runs (230 to 235 atoms): 98 to 215 s each on 16 vCPUs (AMD EPYC).", "HSE06-D3(BJ) single point in our DFT code, with a search for lower electronic states, 2 runs (230 to 235 atoms): 30 to 33 s each on one H200.", "ωB97M-V single point in our DFT code, with a search for lower electronic states, 2 runs (230 to 235 atoms): 89 to 106 s each on one H200.", "r²SCAN+rVV10 force constants by finite differences in our DFT code, 2 runs (230 to 235 atoms): 1,603 to 3,853 s each on 16 vCPUs (AMD EPYC).", "r²SCAN+rVV10 force constants by finite differences in our DFT code (5 atoms): 58 s on 8 vCPUs (AMD EPYC)."]}